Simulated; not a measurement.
{"formula": "BiGeTe3", "space_group": "P-31m", "property": "a calculation that gave no result", "of": {"calculation": "a search for hops in a learned potential", "settings": {"ion": "Te", "by": "interstitial"}}, "method": {"name": "a search for hops in a learned potential, for the crystal as relaxed in r²SCAN+rVV10", "program": "UPET 0.3.1, and the DFT code"}, "notes": ["The remaining notes are on the crystal's structure and ground state.", "Without spin–orbit coupling, the gap in r²SCAN+rVV10 of a compound of Pb, Bi or Po can be far wider than the real one, as it is in PbTe and Bi₂Te₃.", "With spin–orbit coupling a gap in r²SCAN+rVV10 is usually too narrow, so it needn't be nearer the real one than the gap without."], "structure": {"cell": {"a": 7.359, "c": 7.258}, "sites": [["Bi", "2c", "1/3", "2/3", 0], ["Ge", "2e", 0, 0, 0.1661], ["Te", "6k", 0.3349, 0, 0.277]], "relaxed_in": "r²SCAN+rVV10", "starting_structure": "a calculated one, made by putting other elements into a structure from the Materials Project or the Crystallography Open Database and relaxing it with the learned potential PET-OMat"}, "ground_state": {"method": "r²SCAN+rVV10", "program": "dft", "energy_above_hull_meV_per_atom": 0, "magnetic_order": "none"}, "notes_on_the_results": {"notes": ["No barrier is given for interstitial Te, since the search in the learned potential failed to reach the saddle of a hop that may decide the barrier, and a second search, in PET-OMat, gave no sound path either. So DFT had no sound path to calculate. The search ran in the learned potential PET-MAD, in a supercell of 60 atoms that repeats every 12.7 Å, with the crystal's lattice held. The interstitial and its saddles were then relaxed again in a cell of 180 atoms (19.3 Å), whose energies are given. The potential has no notion of charge. The interstitial can rest in several forms. Form A is a pair of Te atoms 2.73 Å apart that share one Te site. Form B, which is 0.46 eV higher, is at (0.20, 0.40, 0.50), with 2 Ge at 3.79 Å, 2 Bi at 4.14 Å, 2 Te at 2.81 Å and 4 more Te at 3.34 to 3.83 Å. Form C, which is 0.43 eV higher, is at (0.00, 0.50, 0.50), with 2 Te at 2.78 Å. Form D, which is 0.55 eV higher, is at (0.33, 0.67, 0.50), with 2 Bi at 3.80 Å and 6 Te at 3.11 Å. Energies are counted from the interstitial's lowest form. The interstitial's lowest hops are one from form A to form A, in which the interstitial only turns in place, 2 atoms moving by 1.84 and 1.27 Å, with its saddle at 0.37 eV; one from form A to form B, in which 2 atoms move together, by 2.30 and 1.54 Å, at 0.56 eV; one from form C to form B, of 1.86 Å along ⟨2 −1 0⟩, at 0.60 eV; one from form A to form D, in which 2 atoms move together, by 2.11 and 1.54 Å, at 0.68 eV; one from form B to form D, of 1.70 Å along ⟨1 −1 0⟩, at 0.68 eV. Of 40 candidate hops, 14 were followed to a saddle, and 6 of those proved to be several hops in a row. The search dropped 17 of the 40 beforehand, for lying over about 5 eV halfway or for sliding to another resting place. As the potential relaxes them, without DFT, the hops that it followed to a saddle cross the crystal in the ab plane at 0.60 eV, which is at best an upper limit. That figure doesn't count as a value. Halfway along, and roughly relaxed by the potential in the smaller cell, one hop whose saddle wasn't reached lies at 0.25 eV. The search broke down there, so that is no result. The search was then repeated with PET-OMat as the potential. As the potential relaxes them, without DFT, the hops that it followed to a saddle cross the crystal in the ab plane at 0.48 eV, which is at best an upper limit. That figure doesn't count as a value. Halfway along, and roughly relaxed by the potential in the smaller cell, 3 hops whose saddles weren't reached lie at 0.21 eV (though its saddle is probably over 0.27), 0.30 eV and 0.50 eV. The search broke down there, so that is no result. Every barrier, place, length and energy here, but the perfect crystal's, comes from structures that the learned potential relaxed and DFT didn't. Fixed settings of the search for hops, unless a run says otherwise: BFGS relaxes the defect's forms to 0.015 eV/Å or for 150 steps, whichever comes first. Each hop is first relaxed halfway along, in up to 5 of the roomiest ways past the atoms in between. Only hops that may bear on a barrier, and a few more, get a band, by one of those ways. Another way gets one only if its middle lies below that band's top, so a lower way can be missed. A band starts with 5 to 9 images between its ends, and has springs of 1 eV/Å² and the improved tangent. FIRE moves it to 0.3 eV/Å or for 25 steps, and then, with its top image climbing and looser limits for the others, to 0.04 eV/Å or for 80 steps. A band that passes a resting place is split there. A top image that hasn't settled is then moved on its own, by BFGS. A hop is given up if its ends relax to other places, if over 0.12 eV/Å is left on its top image, or if an atom jumps over 2.2 Å between images. In a larger cell BFGS relaxes each form and saddle to 0.01 eV/Å or for 110 steps, with a saddle kept from moving along its unstable mode, or along its band if none is found. It counts as lost there if its fastest atom's distance to one of its 4 nearest neighbours changes by over 0.3 Å. Any band still running 120 minutes into the search is stopped, and so is any relaxation at 180 minutes. Fixed settings of the denser bands in PET-MAD: up to 12 hops that still have no saddle, and may decide the easiest path or the barrier that was asked for, get such bands from two starts, and keep the lower. Those have 7 to 35 images between their ends, whatever number the run has set, and springs of 5 eV/Å². FIRE moves them whole for up to 250 steps, and only then do their top images climb, by BFGS. They are given up 220 minutes into the search, and in this potential the search's other two limits on time are 180 minutes longer than usual. Within one search, any second potential only recalculates the energies, with no atom moved, and its figures aren't given here."]}, "run_times": {"this_calculation": ["The learned potential PET-MAD, relaxations and nudged elastic bands for an interstitial's hops, then single points of the smaller cell in PET-OMat (61 atoms, at least 14 paths, minima and saddles relaxed again with 181 atoms): 47 min on 16 vCPUs (AMD EPYC).", "The learned potential PET-OMat, relaxations and nudged elastic bands for an interstitial's hops, then single points of the smaller cell in PET-MAD (61 atoms, at least 14 paths, minima and saddles relaxed again with 181 atoms): 54 min on 16 vCPUs (AMD EPYC).", "Together these used 27 vCPU-hours."]}}